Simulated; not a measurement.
{"formula": "AgAu3Sn2", "space_group": "Cmcm", "property": "Mössbauer parameters", "of": {"nucleus": "197Au"}, "method": {"name": "r²SCAN", "program": "dft", "known_error": "Those of linear gold(I) were 11 to 38% too small, and those of square-planar gold(III) up to 1.9 mm/s off, most of all where the measured one is near zero."}, "notes": ["Spin–orbit coupling is left out, which can move the gradients at and beside Au and Sn. In our tests it moved some heavy elements' by next to nothing, and Bi's in Bi₂Se₃ by over half.", "Where the asymmetry is near 1, the signs and Vzz's axis say little.", "The line was fitted to shifts from −1.47 to +2.45 mm/s, so one outside that range may be further off."], "caution": "Some of these results are doubtful; see the notes after them.", "values": {"sites": {"Au1": {"isomer_shift_mm_per_s": null, "quadrupole_splitting_mm_per_s": -2.12, "Vzz_1e21_V_per_m2": -17.5, "asymmetry": 0.95, "Vzz_axis": "along c (towards a neighbouring Au)"}, "Au2": {"isomer_shift_mm_per_s": null, "quadrupole_splitting_mm_per_s": -1.82, "Vzz_1e21_V_per_m2": -17.2, "asymmetry": 0.05, "Vzz_axis": "along c (towards a neighbouring Au)"}}}, "structure": {"cell": {"a": 13.037, "b": 7.216, "c": 5.617}, "sites": [["Ag", "4c", 0, 0.3552, 0.25], ["Au", "4a", 0, 0, 0], ["Au", "8e", 0.3286, 0, 0], ["Sn", "8g", 0.1618, 0.8342, 0.25]], "relaxed_in": "r²SCAN", "starting_structure": "a calculated one from the Alexandria database"}, "ground_state": {"method": "r²SCAN", "program": "dft", "energy_above_hull_meV_per_atom": 51, "magnetic_order": "none"}, "notes_on_the_results": {"notes": ["The parameters are for atoms at rest. Velocities are for the γ ray of 77.3 keV. The splitting has the sign of eQVzz, for the ground level's tabulated quadrupole moment Q of +547 mb (Stone, IAEA, INDC(NDS)-0833, 2021). A site's number counts its element's sites in the structure's order.", "At Au1 the isomer shift comes out as +2.56 mm/s.", "At Au1, a coarser mesh of k-points changes the quadrupole splitting by 0.10 mm/s.", "At Au2 the isomer shift comes out as +2.46 mm/s.", "By Löwdin's projections in the DFT code, Au1's d orbitals hold 9.67 electrons, and dxy + dx²−y² − (dxz + dyz)/2 − dz² is +0.02, with z along the axis of Vzz; Au2's d orbitals hold 9.66 electrons, and dxy + dx²−y² − (dxz + dyz)/2 − dz² is +0.01, with z along the axis of Vzz. These counts move charge from anions to cations, so they compare only between sites with like neighbours, and to about 0.03 electron. A positive imbalance makes Vzz more positive, but uneven p orbitals, which aren't counted, often outweigh it.", "The isomer shift is against a source in Pt, from the density at the nucleus by a straight line that is fitted to the measured shifts of 12 sites. It misses those by nearly a fifth of their range, so the shift isn't given as a value."]}, "run_times": {"this_property": ["r²SCAN single point with electric field gradients (12 atoms, 720 k-points): 78 s on 4 vCPUs (Intel Xeon).", "r²SCAN single point with electric field gradients on a coarser k-mesh as a check (12 atoms, 360 k-points): 74 s on 4 vCPUs (Intel Xeon).", "r²SCAN single point (12 atoms, 360 k-points): 29 s on 16 vCPUs (Intel Xeon).", "Together these used 18 vCPU-minutes."]}}